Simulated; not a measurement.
{"formula": "Na3Cr3USe8", "space_group": "R-3m", "property": "orbital make-up of the electronic states", "method": {"name": "r²SCAN, with Löwdin's projections of the states", "program": "our DFT code", "known_error": "In our tests on 61 crystals, our DFT code and VASP agreed within 0.05 eV on a centre and 1 point on a share nine times in ten, but another choice of orbitals often changes a share by 10 to 60% of itself, and typically moves a centre by 0.1 eV, or by 0.3 for an early metal's d and 0.7 for a metal's p."}, "notes": ["Our DFT code projects the states on free atoms' orbitals, made orthogonal by Löwdin's method, and our own script averages over energy, so counts and shares are approximate.", "The remaining notes are on the crystal's structure and ground state.", "A partly filled 5f shell has several states in r²SCAN, and a calculation can end in one that is up to 0.1 eV per atom above the lowest, with another gap and another ranking of the magnetic orders.", "The ground state's moments on uranium are the spins alone, without the orbital moments that spin–orbit coupling brings. The real moments on uranium, and their order, may be quite different, or they may vanish.", "r²SCAN puts the filled 5f levels of uranium too high and the empty ones too low, so the real gap may be much wider than r²SCAN's.", "With spin–orbit coupling a gap in r²SCAN is usually too narrow, so it needn't be nearer the real one than the gap without.", "r²SCAN can choose the wrong magnetic order, or give one to a crystal that really has none."], "caution": "The crystal's structure or ground state is in some doubt; see the notes after the results.", "values": {"filled_shells": null, "shares_of_the_band_edges_percent": null}, "structure": {"cell": {"a": 7.607, "c": 20.602}, "sites": [["Na", "9d", 0.5, 0, 0.5], ["Cr", "9e", 0.5, 0, 0], ["U", "3a", 0, 0, 0], ["Se", "6c", 0, 0, 0.267], ["Se", "18h", 0.1539, 0.8461, 0.5941]], "relaxed_in": "r²SCAN", "starting_structure": "a calculated one from the Alexandria database"}, "ground_state": {"method": "r²SCAN", "program": "our DFT code", "energy_above_hull_meV_per_atom": 31, "magnetic_order": "ferromagnetic", "kind_of_order_is_decided_in_this_method": false}, "notes_on_the_results": {"notes": ["A run for this analysis departs from the ground state's: the bands overlap by at least 0.57 eV where they had a gap of 0.34, though this report still divides filled states from empty ones at the valence-band top. So one of the two isn't converged, or they are in different states. For that reason its figures, which follow, don't count as the crystal's values. Filled states per atom, of the shells that this analysis covers, with their centre, and in brackets their mean energies around the 10% and the 90% mark: Cr 3d, 4.8 electrons at −3.23 eV (−5.25 to −1.74); U 6d, 2.6 electrons at −5.57 eV (−13.92 to −2.69); U 5f, 3.7 electrons at −1.43 eV (−3.09 to −0.15); Se 4p, 4.7 electrons at −3.73 eV (−5.40 to −2.13). Energies are from the valence-band top, and states are counted down to −12 eV, or −17 for Cr 3d, U 6d and Se 4p. A shell may have gaps between its marks, and a little weight in a distant band can pull either one far out. The d shell of U is wide enough to take in part of its neighbours' states, so its count can be too high. In reality the 5f states of U are much changed by spin–orbit coupling and by correlation, which are left out, so their figures are only a rough guide.", "A run for this analysis departs from the ground state's: the bands overlap by at least 0.57 eV where they had a gap of 0.34, though this report still divides filled states from empty ones at the valence-band top. So one of the two isn't converged, or they are in different states. For that reason its figures, which follow, don't count as the crystal's values. States within 0.3 eV of the valence-band top: 41% U 5f, 27% Se 4p, 24% Cr 3d, 1% U 6d and 6% in other orbitals. The highest filled state itself is 66% U 5f, 31% Se 4p and 3% in other orbitals. States within 0.3 eV of the conduction-band bottom: 37% U 5f, 30% Cr 3d, 24% Se 4p, 2% U 6d and 7% in other orbitals. The lowest empty state itself is 43% Cr 3d, 25% U 5f, 22% Se 4p and 11% in other orbitals. The analysis covers only Cr 3d, U 6d, U 5f and Se 4p, so any other shell, such as the s of Na, Cr and U, counts among the other orbitals, however large its part. The other spin's edge lies 0.83 eV below the top and 0.94 eV above the bottom. The top and the bottom have the same spin. In reality the 5f states of U are much changed by spin–orbit coupling and by correlation, which are left out, so their figures are only a rough guide.", "The remaining notes are on the crystal's structure and ground state.", "The magnetic order is undecided, since the lowest states are too close to rank with confidence."]}, "run_times": {"this_property": ["Our DFT code, r²SCAN single point with density of states, 2 runs (15 atoms, 9×9×9 k-mesh for the density of states, spin-polarised): 1.7 min (5×5×5 k-mesh) and 2.3 min (7×7×7 k-mesh) on 16 vCPUs (Intel Xeon)."]}}